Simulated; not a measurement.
{"property": "core-level binding energies and their shifts (XPS)", "surface": "hydroxylated monoclinic HfO₂(-111), with 2.3 terminal OH and 2.3 bridging OH per nm²", "species": "What this step leaves on the surface.", "step": "Later ligand exchange, on hydroxylated monoclinic HfO₂(-111), with 2.3 terminal OH and 2.3 bridging OH per nm²: first Zr(NMe₂)₄ binds at O–H and loses NMe₂ as HNMe₂; and in this step the grafted group loses NMe₂ as HNMe₂ to another O–H", "equation": "O–H* + O–Zr(NMe₂)₃* → (O)₂Zr(NMe₂)₂* + HNMe₂", "notation": "A star marks what is bound to the surface. The atoms before a grafted atom count the surface's hydrogens that its ligands have taken, and it may be bonded to more. NMe₂ is dimethylamido.", "molecules": ["Zr(NMe₂)₄, tetrakis(dimethylamido)zirconium (TDMAZ)", "HNMe₂, dimethylamine"], "structure_from": "r²SCAN+rVV10 in our DFT code relaxed it, after a search with a learned potential. In that functional the step's energy is +1.11 eV, where a negative one is downhill. That doesn't show that the step occurs, and the product may have lower forms.", "series": ["Core levels after a step on several surfaces: first Zr(NMe₂)₄ binds at X–H and loses NMe₂ as HNMe₂; and in this step the grafted group loses NMe₂ as HNMe₂ to another X–H, changing the surface", "Core levels after a step on hydroxylated monoclinic HfO₂(-111), with 2.3 terminal OH and 2.3 bridging OH per nm²: first M(NMe₂)₄ binds at O–H and loses NMe₂ as HNMe₂; and in this step the grafted group loses NMe₂ as HNMe₂ to another O–H, changing the central atom M", "Core levels after a step on hydroxylated monoclinic HfO₂(-111), with 2.3 terminal OH and 2.3 bridging OH per nm²: first ZrL₄ binds at O–H and loses L as HL; and in this step the grafted group loses L as HL to another O–H, changing the ligand L", "Core levels after a step on hydroxylated monoclinic HfO₂(-111), with 2.3 terminal OH and 2.3 bridging OH per nm²: first a precursor of Zr binds at O–H and loses NMe₂ as HNMe₂; and in this step the grafted group loses NMe₂ as HNMe₂ to another O–H, changing the rest of the precursor", "Core levels after a step on hydroxylated monoclinic HfO₂(-111), with 2.3 terminal OH and 2.3 bridging OH per nm²: Zr(NMe₂)₄ loses one NMe₂ after another, the first as it arrives from the gas, changing the number of ligands already lost"], "slab": "The slab was cut from the bulk crystal, with 3 trilayers, of which the lowest is held. Water was split on it, at places that were sought with the learned potential PET-MAD and ranked in r²SCAN+rVV10. Its back has the same ending, which is held too. Here its cell has 78 O, 36 Hf, 22 H, Zr, 4 C and 2 N in all, on 1.31 nm², which makes 0.76 of the added species per nm². A terminal OH can lean over to bridge two Hf at almost no change of energy, so an adsorbate can move it. On the like face of ZrO₂ every OH is bridging.", "definition": "A binding energy is the energy that takes one electron out of that atom's core shell, with the other electrons relaxed and the nuclei held, as in the main line of an X-ray photoelectron spectrum (XPS). It counts from the clean face's vacuum level, with the substrate's own lines held where they are on the clean face, as spectra are aligned in practice. A measured spectrum counts from the sample's Fermi level, and so lies several eV lower, so it's the distances between the lines here, the substrate's included, that compare with one. A shift is this line less the other, so that a positive one is a higher binding energy. Its initial-state part is the change in the depth of the shell's Kohn–Sham level without a hole, and its final-state part is the rest, which is negative where the hole is better screened. Satellites, multiplets and vibrations are left out.", "method": "Plane-wave PAW DFT in VASP 6.6.1, in r²SCAN, HSE06 and PBEsol, all on that one structure, with a cutoff of 450 eV, real-space projectors, Gaussian smearing of 0.05 eV, the Γ point, and the Coulomb kernel cut off across the vacuum. The PAW files are O, Hf_sv_GW, H, Zr_sv, C and N_GW. Each energy is the difference of two self-consistent total energies, with and without the hole (ΔSCF). The hole is spherical and has no spin, and the rest of the core is frozen. The runs have no spin. The electron leaves the slab. Our own classical correction turns the thin slab, with a hole in every cell, into a thick solid with one hole. It treats the hole as a charge in a layered dielectric (after Komsa and Pasquarello, Phys. Rev. Lett. 110, 095505, 2013), whose permittivity is the slab's own answer to a field in r²SCAN. With a hole the bands' fillings are held, with few or no empty bands, so VASP's warnings of too few bands and of their order are expected. The energy is minimised until a step gains under 3 meV, or for at most 16 steps (twice, if those still gain over 30), in PBEsol from the ground state's orbitals, and then in each other functional from the last one's. That aims at the state which grows out of the ground state, though where the hole pulls an empty level down, electrons can drift into it. Charges are Bader's, from critic2, and count the hole's own. They're only a rough guide to a shift, since a hole makes its atom's basin swell, and the border between two atoms of one element moves easily. So a species' gain of Bader electrons overstates what the hole draws from the slab, most of all where its atom is bonded to the surface. A bond here is a distance within about 0.4 Å of the sum of two covalent radii.", "scale": "The calculation gives only differences, so each functional is made to match one measured line of each element, which no shift depends on: Zr 3d5/2 at 178.8 eV from the Fermi level in zirconium (as given by the X-Ray Data Booklet), with HSE06 made to match r²SCAN on ZrCl4 gas instead; N 1s at 405.52 eV in NH3 gas (as given by Jana and Herbert, 2023); C 1s at 290.84 eV in CH4 gas (as given by Wang and Chong, 2025); O 1s at 539.9 eV in H2O gas (as given by Ozaki et al., 2016); Hf 4f7/2 at 14.2 eV from the Fermi level in hafnium (as given by the X-Ray Data Booklet), with HSE06 made to match r²SCAN on HfCl4 gas instead. ", "known_errors": "Our lab check was on OH, water and small molecules on oxides, half of them on TiO₂. r²SCAN missed 14 measured shifts between two lines of one element in one sample by 0.30 eV on average, or 11% of their mean size (HSE06 by 0.31 eV and PBEsol by 0.29 eV), and by 1.1 at most, and had the right sign in 14 of the 14 of 0.2 eV or more. It missed 4 distances between lines of unlike elements by 0.34 eV on average, or 0.16% (HSE06 by 0.26 eV and PBEsol by 0.53 eV), and by 0.5 at most. That met our own marks. It had no case like this one, with such a species on this sort of substrate, so these values' errors may be larger. A transition metal's own line in a compound is less sure: r²SCAN missed 6 measured shifts of Ti, Cr, Fe and Co between gases by 0.45 eV on average, or 18% (HSE06 by 0.30 eV). The scale of Zr and Hf is set in a metallic crystal, and carries over to other materials less well. On such scales r²SCAN's binding energies of gases were off from measurements by -0.1 to +0.1 eV for Sn, -1.2 to -0.3 eV for Ti, -1.1 to -0.3 eV for Cr, +0.3 to +0.4 eV for Fe and +0.2 to +0.9 eV for Co (at most 0.3%), and no other element was tested. A distance between such a line and another element's has that error too, and shifts between like compounds should be surer. On the molecules by which we chose the PAW files, r²SCAN's shifts differed on average from those of all-electron PySCF, whose whole core relaxes, by 0.05 eV for Zr (2%; 4 molecules; 0.05 eV in the final-state part alone), 0.04 eV for N (1%; 8 molecules; 0.02 eV in the final-state part alone), 0.05 eV for C (1%; 10 molecules; 0.03 eV in the final-state part alone), 0.03 eV for O (2%; 8 molecules; 0.05 eV in the final-state part alone) and 0.04 eV for Hf (2%; 3 molecules; 0.25 eV in the final-state part alone). In tests on a few insulators and semiconductors, a line moved by 0.03 eV on average and 0.16 at most with the holes twice as far apart, at the same coverage (21 holes, in PBEsol); by 0.03 eV on average and 0.10 at most with a thicker slab (9 holes, in PBEsol); by 0.01 eV on average and 0.08 at most with a finer k-mesh (15 holes, in PBEsol); by 0.03 eV on average and 0.13 at most with a cutoff of 600 eV and exact projectors (9 holes, in r²SCAN). Between our thin slabs of one compound, the distance of the substrate's own lines from each other varies by up to about 0.4 eV (0.7 in SrTiO₃). No shift of a surface species from a free molecule was checked against measurements, and such a one also has the error of the face's vacuum level. The lines are for this coverage, and include the field of the species in the other cells. In three PBEsol tests outside metals, a quarter of the coverage moved a line by 0.14 to 0.37 eV, or 14 to 27% of the species' change to the vacuum level. A line also depends on its structure: bonds 0.02 Å shorter moved one molecule's Hf 4f by 0.22 eV.", "doubts_on_the_structure": ["Each line's atom is described by its bonds in the structure that was used."], "not_calculated": "The lines of 3 further sorts of atom in or beside the species.", "substrate": {"about": "Its own lines are of a hole on one atom near the clean slab's middle, which is only 5 Å under its outermost atoms, moved by their initial-state shifts to the mean of that element's atoms there.", "binding_energy_eV": {"Hf 4f7/2": {"r²SCAN": 21.33, "HSE06": 21.31, "PBEsol": 20.97}, "O 1s": {"r²SCAN": 535.2, "HSE06": 535.2, "PBEsol": 535.35}}, "standard_deviation_of_those_atoms'_levels_in_r²SCAN_eV": {"Hf": 0.05, "O": 0.21}, "electronic_permittivity_in_the_slab's_middle_in_r²SCAN": 4.5, "change_of_the_vacuum_level_from_the_clean_face's_in_r²SCAN_eV": -0.38}, "lines": [{"line": "Zr 3d5/2", "atom": "Zr1", "which_is": "Zr in C4H12N2Zr, bonded to 2 N, and to 4 O of the surface", "atoms_like_it_with_itself": 1, "bond_lengths_ang": {"N": [2.04, 2.28], "surface O": [1.92, 2.07, 2.38, 2.59]}, "height_over_the_clean_face's_outermost_heavy_atom_ang": 0.5, "binding_energy_eV": {"r²SCAN": 185.55, "HSE06": 185.54, "PBEsol": 185.27}, "shifts": [{"from": "free Zr(NMe2)4's Zr bonded to 4 N", "eV": {"r²SCAN": 0.33, "HSE06": 0.32, "PBEsol": 0.34}, "initial-state_part_in_r²SCAN_eV": 1.06, "final-state_part_in_r²SCAN_eV": -0.73}], "in_r²SCAN": {"bader_charge_without_and_with_the_hole_e": [2.46, 2.44], "species'_gain_of_bader_electrons_with_the_hole": 0.53, "correction_for_the_hole's_images_already_included_eV": 2.66}}, {"line": "N 1s", "atom": "N2", "which_is": "N in C4H12N2Zr, bonded to 2 C and Zr, and to Hf of the surface", "atoms_like_it_with_itself": 1, "bond_lengths_ang": {"C": [1.46, 1.47], "Zr": [2.28], "surface Hf": [2.31]}, "height_over_the_clean_face's_outermost_heavy_atom_ang": 0.7, "binding_energy_eV": {"r²SCAN": 402.98, "HSE06": 403.08, "PBEsol": 403.15}, "shifts": [{"from": "free Zr(NMe2)4's N bonded to 2 C and Zr", "eV": {"r²SCAN": 0.14, "HSE06": 0.2, "PBEsol": 0.13}, "initial-state_part_in_r²SCAN_eV": 1.09, "final-state_part_in_r²SCAN_eV": -0.95}], "in_r²SCAN": {"bader_charge_without_and_with_the_hole_e": [-1.29, -1.21], "species'_gain_of_bader_electrons_with_the_hole": 0.26, "correction_for_the_hole's_images_already_included_eV": 2.67}}, {"line": "C 1s", "atom": "C3", "which_is": "C in C4H12N2Zr, bonded to 3 H and N", "atoms_like_it_with_itself": 4, "bond_lengths_ang": {"H": [1.09, 1.1, 1.1], "N": [1.45]}, "height_over_the_clean_face's_outermost_heavy_atom_ang": 2.4, "binding_energy_eV": {"r²SCAN": 290.49, "HSE06": 290.52, "PBEsol": 290.45}, "shifts": [{"from": "free Zr(NMe2)4's C bonded to 3 H and N (the mean of 8 such atoms, at 290.89 eV in r²SCAN, which lie from 290.81 to 290.98)", "eV": {"r²SCAN": -0.4, "HSE06": -0.4, "PBEsol": -0.41}, "initial-state_part_in_r²SCAN_eV": 0.42, "final-state_part_in_r²SCAN_eV": -0.82}], "in_r²SCAN": {"bader_charge_without_and_with_the_hole_e": [0.42, -0.74], "species'_gain_of_bader_electrons_with_the_hole": 0.16, "range_of_the_like_atoms'_initial-state_shifts_from_this_one_eV": [-0.14, 0.28], "correction_for_the_hole's_images_already_included_eV": 2.92}}, {"line": "N 1s", "atom": "N4", "which_is": "N in C4H12N2Zr, bonded to 2 C and Zr", "atoms_like_it_with_itself": 1, "bond_lengths_ang": {"C": [1.45, 1.45], "Zr": [2.04]}, "height_over_the_clean_face's_outermost_heavy_atom_ang": 2.0, "binding_energy_eV": {"r²SCAN": 402.61, "HSE06": 402.64, "PBEsol": 402.76}, "shifts": [{"from": "free Zr(NMe2)4's N bonded to 2 C and Zr", "eV": {"r²SCAN": -0.24, "HSE06": -0.23, "PBEsol": -0.25}, "initial-state_part_in_r²SCAN_eV": 0.66, "final-state_part_in_r²SCAN_eV": -0.9}], "in_r²SCAN": {"bader_charge_without_and_with_the_hole_e": [-1.31, -1.2], "species'_gain_of_bader_electrons_with_the_hole": 0.23, "correction_for_the_hole's_images_already_included_eV": 2.84}}, {"line": "O 1s", "atom": "O5", "which_is": "surface O bonded to 3 Hf, and to Zr of the species", "atoms_like_it_with_itself": 1, "bond_lengths_ang": {"Hf": [2.08, 2.21, 2.28], "species Zr": [2.59]}, "height_over_the_clean_face's_outermost_heavy_atom_ang": -1.4, "binding_energy_eV": {"r²SCAN": 534.8, "HSE06": 534.8, "PBEsol": 534.95}, "shifts": [{"from": "the substrate's own line", "eV": {"r²SCAN": -0.41, "HSE06": -0.39, "PBEsol": -0.4}, "initial-state_part_in_r²SCAN_eV": -0.34, "final-state_part_in_r²SCAN_eV": -0.07}], "in_r²SCAN": {"bader_charge_without_and_with_the_hole_e": [-1.35, -0.82], "correction_for_the_hole's_images_already_included_eV": 2.43}}, {"line": "O 1s", "atom": "O6", "which_is": "surface O bonded to 3 Hf, and to Zr of the species", "atoms_like_it_with_itself": 1, "bond_lengths_ang": {"Hf": [2.14, 2.18, 2.23], "species Zr": [2.38]}, "height_over_the_clean_face's_outermost_heavy_atom_ang": -1.5, "binding_energy_eV": {"r²SCAN": 535.27, "HSE06": 535.29, "PBEsol": 535.39}, "shifts": [{"from": "the substrate's own line", "eV": {"r²SCAN": 0.07, "HSE06": 0.09, "PBEsol": 0.04}, "initial-state_part_in_r²SCAN_eV": 0.06, "final-state_part_in_r²SCAN_eV": 0.01}], "in_r²SCAN": {"bader_charge_without_and_with_the_hole_e": [-1.37, -0.83], "correction_for_the_hole's_images_already_included_eV": 2.43}}, {"line": "Hf 4f7/2", "atom": "Hf7", "which_is": "surface Hf bonded to 6 O, and to N of the species", "atoms_like_it_with_itself": 1, "bond_lengths_ang": {"O": [2.09, 2.11, 2.15, 2.17, 2.2, 2.21], "species N": [2.31]}, "height_over_the_clean_face's_outermost_heavy_atom_ang": -1.5, "binding_energy_eV": {"r²SCAN": 21.25, "HSE06": 21.24, "PBEsol": 20.9}, "shifts": [{"from": "the substrate's own line", "eV": {"r²SCAN": -0.08, "HSE06": -0.07, "PBEsol": -0.07}, "initial-state_part_in_r²SCAN_eV": -0.07, "final-state_part_in_r²SCAN_eV": -0.01}], "in_r²SCAN": {"bader_charge_without_and_with_the_hole_e": [2.63, 2.75], "correction_for_the_hole's_images_already_included_eV": 2.43}}, {"line": "O 1s", "atom": "O8", "which_is": "surface O bonded to 2 Hf, and to Zr of the species", "atoms_like_it_with_itself": 1, "bond_lengths_ang": {"Hf": [2.03, 2.15], "species Zr": [2.07]}, "height_over_the_clean_face's_outermost_heavy_atom_ang": -0.7, "binding_energy_eV": {"r²SCAN": 534.73, "HSE06": 534.74, "PBEsol": 534.9}, "shifts": [{"from": "the substrate's own line", "eV": {"r²SCAN": -0.48, "HSE06": -0.45, "PBEsol": -0.45}, "initial-state_part_in_r²SCAN_eV": -0.54, "final-state_part_in_r²SCAN_eV": 0.06}], "in_r²SCAN": {"bader_charge_without_and_with_the_hole_e": [-1.29, -0.79], "correction_for_the_hole's_images_already_included_eV": 2.48}}, {"line": "O 1s", "atom": "O9", "which_is": "surface O bonded to Hf, and to Zr of the species", "atoms_like_it_with_itself": 1, "bond_lengths_ang": {"Hf": [2.03], "species Zr": [1.92]}, "height_over_the_clean_face's_outermost_heavy_atom_ang": 0.3, "binding_energy_eV": {"r²SCAN": 534.03, "HSE06": 533.99, "PBEsol": 534.21}, "shifts": [{"from": "the substrate's own line", "eV": {"r²SCAN": -1.17, "HSE06": -1.2, "PBEsol": -1.14}, "initial-state_part_in_r²SCAN_eV": -1.17, "final-state_part_in_r²SCAN_eV": 0.0}], "in_r²SCAN": {"bader_charge_without_and_with_the_hole_e": [-1.22, -0.74], "correction_for_the_hole's_images_already_included_eV": 2.58}}], "agreement_of_the_functionals": {"shifts_whose_sign_they_agree_on": 7, "shifts_whose_sign_they_disagree_on": 0, "other_shifts_within_0.1_eV_of_zero_in_one_or_more": 2, "their_mean_span": "0.03 eV, or 8% of the shifts' mean size"}, "clean_face's_top_atoms'_binding_energies_in_r²SCAN_eV": ["O bonded to H and Hf, 0.0 Å deep: 535.96", "Hf bonded to 7 O, 1.9 Å deep: 21.28", "Hf bonded to 7 O, 2.2 Å deep: 21.59", "O bonded to H and 2 Hf, 0.6 Å deep: 536.22", "O bonded to 3 Hf, 1.3 Å deep: 534.75", "O bonded to 3 Hf, 1.2 Å deep: 535.15", "Hf bonded to 6 O, 1.9 Å deep: 21.52", "O bonded to 4 Hf, 2.8 Å deep: 535.51", "O bonded to 3 Hf, 2.0 Å deep: 534.75", "O bonded to 3 Hf, 1.7 Å deep: 535.11", "O bonded to 3 Hf, 3.2 Å deep: 535.19"], "structure": {"about": "In Å, with z along the outward normal. The atoms with lines are numbered, and the rest of the species and the slab's nearest atoms follow.", "cell_ang": [[11.87, 0.0, 0.0], [-4.945, 11.033, 0.0], [0.0, 0.0, 25.0]], "atoms": ["Zr1 0.00 0.00 0.00", "N2 -1.10 1.98 0.26", "C3 2.36 0.56 1.92", "N4 1.28 -0.33 1.56", "O5 -1.77 0.44 -1.85", "O6 0.76 -1.08 -1.98", "Hf7 -0.72 2.38 -1.99", "O8 1.00 1.39 -1.16", "O9 -1.18 -1.50 -0.15", "C 1.27 -1.53 2.38", "H 3.33 0.06 1.86", "H 2.39 1.42 1.25", "H 2.25 0.94 2.95", "H 0.48 -2.21 2.05", "H 1.10 -1.28 3.44", "H 2.23 -2.06 2.32", "C -0.39 2.98 1.06", "C -2.50 1.96 0.69", "H 0.65 3.06 0.74", "H -0.85 3.97 0.95", "H -0.40 2.73 2.13", "H -3.04 1.14 0.20", "H -2.58 1.79 1.77", "H -3.01 2.91 0.46", "Hf 2.00 0.52 -2.70", "Hf -1.34 -1.78 -2.15", "Hf -3.67 0.78 -2.61", "O 0.64 3.96 -2.02", "O 0.26 1.43 -3.60", "O -1.83 4.21 -1.62", "Hf 1.79 -2.96 -2.34", "O -2.48 2.42 -3.30", "O -3.32 -1.25 -3.06", "O 3.02 -1.38 -3.25", "O -0.19 -3.53 -2.33", "O -2.59 -3.31 -1.64", "H 2.46 -3.64 0.07", "O 2.93 2.43 -3.09", "O 3.84 0.40 -1.66", "O 1.63 -3.60 -0.42", "O -1.20 -1.93 -4.31", "O -4.69 5.13 -1.04", "O -4.76 2.54 -2.20", "O 1.48 -2.94 -4.67", "Hf -0.59 5.72 -2.37", "H -4.18 5.88 -0.63", "Hf -3.63 4.21 -2.68", "O -5.55 0.16 -2.01"]}, "run_times": ["the ground state of a slab in VASP, in PBEsol and then r²SCAN and then HSE06, with its answer to a field (143 atoms): 3,734 s on 16 vCPUs (AMD EPYC).", "a core hole of a slab in VASP, in PBEsol and then r²SCAN and then HSE06, 9 runs (143 atoms): 1,822 to 3,396 s each on 16 vCPUs (AMD EPYC, Intel Xeon)."]}